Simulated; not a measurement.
{"formula": "TlAsF6", "space_group": "R-3", "property": "band gap under pressure", "method": {"name": "r²SCAN, from cells of slightly less and more volume with the shape and atoms relaxed, at 0 K", "program": "dft", "known_error": "In our tests of r²SCAN on nine mostly stiff crystals without moments, the gap's dE/d ln V was on average 1.0 eV from the measured one and its dE/dP 7 meV per GPa, though a soft crystal's error per GPa can be many times that."}, "notes": ["The slopes leave out spin–orbit coupling, which can change them.", "The remaining notes are on the crystal's structure and ground state.", "Without spin–orbit coupling, the gap in r²SCAN of a halide of Tl or Pb is typically about 10% too narrow.", "With spin–orbit coupling a gap in r²SCAN is usually too narrow, so it needn't be nearer the real one than the gap without."], "values": {"gap_slope_with_pressure_meV_per_GPa": -187, "gap_slope_with_log_volume_eV": 3.79, "least_direct_gap_slope_with_log_volume_eV": 3.67, "hydrostatic_bulk_modulus_GPa": 20.2}, "structure": {"cell": {"a": 7.471, "c": 7.524}, "sites": [["Tl", "3a", 0, 0, 0], ["As", "3b", 0, 0, 0.5], ["F", "18f", 0.0585, 0.2118, 0.635]], "relaxed_in": "r²SCAN", "starting_structure": "a calculated one from the Materials Project"}, "ground_state": {"method": "r²SCAN", "program": "dft", "energy_above_hull_meV_per_atom": 0, "band_gap_eV": 5.45, "band_gap_with_spin_orbit_eV": 5.34, "magnetic_order": "none"}, "notes_on_the_results": {"notes": ["With 2% less and more volume (steps of 0.02 in ln V), and the shape and atoms relaxed, the pressure changes by +0.42 and −0.38 GPa, which is a bulk modulus of 20.2 GPa. Each 1% of volume changes a by 0.34% and c by 0.32%.", "The r²SCAN gap changes by −77 meV when squeezed and by +75 meV when stretched, so dE/d ln V is 3.79 eV and dE/dP is −187.4 meV per GPa.", "The least direct gap changes by −75 meV when squeezed and by +72 meV when stretched, so its dE/d ln V is 3.67 eV and its dE/dP is −181.2 meV per GPa."]}, "run_times": {"this_property": ["r²SCAN relaxation in a fixed cell, 5 runs (8 atoms, 320 k-points): from 5 s (1 step) to 11 s (4 steps) on 16 vCPUs (AMD EPYC), summing to 35 s.", "r²SCAN single point with band energies, 3 runs (8 atoms, 81 k-points, bands at 35 k-points): 6 s each on 4 vCPUs (AMD EPYC), summing to 18 s.", "Together these used 11 vCPU-minutes."]}}